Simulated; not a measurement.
{"step": "AlH2I* → AlHI* + H*", "face": "Al₃Sc(111)", "about": "Part of a network of reactions for the thermal atomic layer deposition of Al3Sc on itself. The slab was cut from the crystal at rev-vdW-DF2's lattice (a = 4.094 Å), and is 7.3 Å thick, with its lowest 50% of atoms held and Al and Sc outermost. In rev-vdW-DF2 it had the lowest surface energy of 9 endings of 5 low-index faces that aren't polar, each in its smallest cell, at chemical potentials midway between those of the film's equilibria with its two neighbouring solids. In rev-vdW-DF2's tests of this slab with Cl, CO and an adatom, a finer k-mesh than the energies' moved an energy of adsorption by up to 0.03 eV (2.3%), a wider cell (where the site was the same) by 0.04 eV (2.8%), and more held layers by 0.11 eV (7.6%), where the percentages are of those energies' mean size.", "method": "Plane-wave PAW DFT in our DFT code. rev-vdW-DF2 made the structures and vibrations, from starts that learned potentials proposed, and r²SCAN+rVV10, optB88-vdW and RPBE are single points on those structures. optB88-vdW is close kin to rev-vdW-DF2, so their agreement shows little, and RPBE has no dispersion, so it binds large fragments too weakly. A star marks what is adsorbed. Each fragment is alone in its cell on a clean face, where a film that grows is crowded and rough. Energies are electronic, with no zero-point energy unless they say so. The slab is Al48Sc16, with its lowest 32 atoms held, in a cell of 1.16 nm² by 25 Å, with a dipole correction. Its k-mesh is 2×2 shifted for structures and 3×3 shifted for energies, which are extrapolated from a Gaussian smearing of 0.2 eV. Each energy had a search for lower electronic states. rev-vdW-DF2's also tested for a magnet, and the other methods have spin only where it found one. Wavenumbers are with the slab held still, so by the reduced mass the stretch of a bond to one of its atoms is too low, by up to about half where that atom is much the lighter. Reactants and products are each at their lowest found, and apart, from runs that aren't among those timed here. Free molecules and solids were relaxed in rev-vdW-DF2 too, in cells and meshes of their own, and each method has one cutoff for them and the slab. Atoms count as bonded within 1.22 times the sum of their covalent radii plus 0.1 Å, and hollows of different stacking aren't told apart.", "search": "The learned potential PET-MAD began 18 scans and 40 guesses with the bonds half made, and refined the lowest, which it also tried at 24 other places. Another learned potential climbed from 32 copies of the lowest tops. DFT tried 3 of the lowest paths, and a lower one may exist. Moves between sites and conformers are taken to be faster than the step. One calculator jumped between all these structures, which is the likely cause of any warning on its trajectory's energy.", "known_errors": ["Against 15 barriers of small molecules on Ru, Rh, Ir and NiAl, derived from measurements (three are those of functionals that match molecular beams, one of them RPBE), the mean absolute error was 0.41 eV (46% of the mean size) in rev-vdW-DF2, 0.50 (55%) in r²SCAN+rVV10, 0.35 (39%) in optB88-vdW and 0.16 (18%) in RPBE. On average rev-vdW-DF2 put the 7 from the gas 0.56 eV (77%) too low, the 5 splittings on the surface 0.29 eV (31%) too low and the 3 recombinations 0.28 eV (22%) too high. In rev-vdW-DF2, 29 differences between them of over 0.2 eV (0.87 on average) were 58% off, and 86% had the right sign. So rev-vdW-DF2 missed our pass mark (0.2 eV and 25%, with differences under 50% off and 85% right in sign). RPBE met it. Trends between faces are barely tested. No measured case had a halogen, a precursor or a large ligand, or was on Mo or a silicide.", "In all 26 whole reactions that were checked against tabulated enthalpies (of metal halides, carbonyls and RuO₄), all four methods put the way from the gaseous precursor to the film too far uphill, by a mean 1.6 to 1.9 eV a molecule (47% to 57% of the mean size). Their spread doesn't show this error, and how it's shared among the steps is unknown.", "A random 162 steps were searched again on PET-MAD alone, about three times as hard and from another seed. In rev-vdW-DF2 its top was over 0.1 eV lower (about 14% of a typical barrier) in 24, and that much higher in 11. Only 10 of the lower ones were converged saddles that lead to the products, and those were at most 0.5 eV lower.", "As a test of the program alone, VASP made r²SCAN+rVV10 single points on the same structures for 1099 steps of smaller fragments without spin. Its barriers differed from our DFT code's by a mean 0.004 eV (0.6% of their mean size), and by at most 0.03."], "outcome": "The top is a saddle that was converged on DFT's forces, with a negative curvature along its mode. DFT relaxations from its two sides gave the structures before and after it. Those could stop at 0.05 eV/Å, so either may be a shelf and no true minimum.", "top_above_the_reactants_eV": {"rev-vdW-DF2": 0.03, "r²SCAN+rVV10": 0.02, "optB88-vdW": 0.04, "RPBE": -0.11, "range": "0.15 eV, of values near zero (0.02 eV without RPBE)"}, "top_above_the_free_molecule_eV": {"rev-vdW-DF2": -1.88, "r²SCAN+rVV10": -2.03, "optB88-vdW": -1.84, "RPBE": -1.29, "range": "0.74 eV, 42% of their mean size (0.19 eV without RPBE)", "signs": "agree"}, "reaction_energy_eV": {"rev-vdW-DF2": -0.39, "r²SCAN+rVV10": -0.45, "optB88-vdW": -0.39, "RPBE": -0.53, "range": "0.14 eV, 32% of their mean size (0.06 eV without RPBE)", "signs": "agree"}, "rates": {"about": "By transition-state theory, at kT/h over the highest in free energy of the top and the two sides, with no tunnelling, diffusion or count of equivalent paths. Where two fragments meet, a constant is per site, and is to be multiplied by both coverages. The adsorbate's atoms vibrate harmonically on a rigid slab, with imaginary modes and those under 50 cm⁻¹ raised to that, which understates the entropy of what is loosely bound.", "°C": [200, 300, 400], "forward": {"rev-vdW-DF2_zero_point_change_to_the_top_eV": 0.0, "rev-vdW-DF2_prefactor_over_the_top_at_300_°C_per_s": "1.4e+12", "log10_rate_constant_per_s": {"rev-vdW-DF2": [11.9, 11.9, 11.9], "r²SCAN+rVV10": [11.9, 12.0, 12.0], "optB88-vdW": [11.8, 11.8, 11.9], "RPBE": [13.0, 13.1, 13.0], "range": [1.2, 1.3, 1.1], "range_without_RPBE": [0.1, 0.2, 0.1]}}, "backward": {"rev-vdW-DF2_zero_point_change_to_the_top_eV": -0.02, "rev-vdW-DF2_prefactor_over_the_top_at_300_°C_per_s": "3.0e+12", "log10_rate_constant_per_s": {"rev-vdW-DF2": [8.1, 8.9, 9.4], "r²SCAN+rVV10": [7.6, 8.4, 9.1], "optB88-vdW": [8.0, 8.8, 9.4], "RPBE": [7.8, 8.9, 9.4], "range": [0.5, 0.5, 0.3], "range_without_RPBE": [0.5, 0.5, 0.3]}}, "from_the_gas": {"about": "Of an ideal gas that is trapped at every collision, and then either leaves or takes this step, on 15 sites a nm².", "collisions_per_site_and_s_at_10_Pa": [6500.0, 5900.0, 5400.0], "log10_chance_per_collision": {"rev-vdW-DF2": [0.0, 0.0, 0.0], "r²SCAN+rVV10": [0.0, 0.0, 0.0], "optB88-vdW": [0.0, 0.0, 0.0], "RPBE": [0.0, 0.0, 0.0], "range": [0.0, 0.0, 0.0], "range_without_RPBE": [0.0, 0.0, 0.0]}}}, "in_rev-vdW-DF2": {"apart": {"AlH2I*": "Al to 2 Al and 1 Sc; H to 1 Al and 1 Sc; I to 1 Sc", "AlHI*": "Al to 2 Al and 1 Sc; H to 1 Sc", "H*": "H to 2 Al and 1 Sc"}, "along_the_path": {"before": {"eV_against_the_top_on_the_structures_mesh": -0.02, "parting_Al1–H2_Å": 1.93, "bonded": "Al to 2 Al and 1 Sc; H to 1 Al and 1 Sc; H to 1 Sc"}, "top": {"eV_against_the_top_on_the_structures_mesh": 0.0, "parting_Al1–H2_Å": 2.06, "bonded": "Al to 1 Al and 1 Sc; H to 1 Al and 1 Sc; H to 1 Sc"}, "after": {"eV_against_the_top_on_the_structures_mesh": -0.3, "parting_Al1–H2_Å": 3.37, "bonded": "Al to 2 Al and 1 Sc; H to 2 Al and 1 Sc; H to 1 Sc"}}, "at_the_top": {"bonds_to_the_slab_Å": {"Al1–Sc(s)": [2.63], "Al1–Al(s)": [2.67], "H2–Al(s)": [1.8], "H2–Sc(s)": [2.06], "H3–Sc(s)": [2.04]}, "own_bonds_Å": {"Al1–H3": 1.7, "Al1–I4": 2.48}, "bader_charge_e": -1.05, "bader_charges_e": {"Al1": 1.14, "H2": -0.78, "H3": -0.71, "I4": -0.7}, "work_function_eV": {"clean": 4.43, "with_it": 4.66}, "d_band_centre_of_the_bonded_atoms_when_clean_eV": 1.95, "largest_move_of_a_slab_atom_Å": 0.17, "wavenumbers_cm-1": "13i 22 69 98 159 367 413 479 942 1038 1135 1395", "structure_Å": "Al1 0.00 0.00 2.07; H2 -1.83 0.16 1.14; H3 -0.61 -1.57 1.86; I4 0.15 0.84 4.40; Sc(s) -0.89 -1.17 -0.12; Al(s) 0.70 1.38 -0.11; Al(s) -2.33 1.39 -0.08"}}, "notes": ["No barrier was sought between the gas and its adsorbed state.", "In RPBE the top lies below the reactants or the products, so the barrier is only the rise to the higher of those."], "run_times": ["a search for a fragment's poses with the learned potential PET-MAD (68 atoms): 181 s on 16 vCPUs (AMD EPYC).", "a search for a step's saddles with the learned potential PET-MAD (68 atoms): 570 s on 16 vCPUs (AMD EPYC).", "rev-vdW-DF2 search for a saddle and its ends in our DFT code, with the learned potential PET-MAD choosing the steps, 2 runs (68 atoms): 483 to 554 s each on 16 vCPUs (AMD EPYC).", "rev-vdW-DF2 relaxation of a slab in our DFT code (64 atoms): 17 s on 16 vCPUs (AMD EPYC).", "rev-vdW-DF2 single point on a slab in our DFT code, with a search for lower electronic states, 3 runs (64 to 68 atoms): 14 to 222 s each on 16 vCPUs (AMD EPYC).", "r²SCAN+rVV10 single point on a slab in our DFT code, with a search for lower electronic states, 2 runs (64 to 68 atoms): 59 to 94 s each on 16 vCPUs (AMD EPYC).", "optB88-vdW single point on a slab in our DFT code, with a search for lower electronic states, 2 runs (64 to 68 atoms): 23 to 33 s each on 16 vCPUs (AMD EPYC).", "RPBE single point on a slab in our DFT code, with a search for lower electronic states, 2 runs (64 to 68 atoms): 12 to 36 s each on 16 vCPUs (AMD EPYC).", "searches for saddles and their ends with a learned potential, and not DFT (68 atoms): 14 s on one shared H100.", "rev-vdW-DF2 force constants of an adsorbate by finite differences in our DFT code (68 atoms): 281 s on 16 vCPUs (AMD EPYC)."]}